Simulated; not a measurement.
{"formula": "NaLi2SbCl8", "space_group": "P-1", "property": "orbital make-up of the electronic states", "method": {"name": "r²SCAN+rVV10, with Löwdin's projections of the states", "program": "our DFT code", "known_error": "In our tests on 61 crystals, our DFT code and VASP agreed within 0.05 eV on a centre and 1 point on a share nine times in ten, but another choice of orbitals often changes a share by 10 to 60% of itself, and typically moves a centre by 0.1 eV, or by 0.3 for an early metal's d and 0.7 for a metal's p."}, "notes": ["Our DFT code projects the states on free atoms' orbitals, made orthogonal by Löwdin's method, and our own script averages over energy, so counts and shares are approximate.", "A shell's centre is the mean energy of the middle 80% of its filled states, over all its element's atoms, and its marks are the means around their 10% and 90% points. Its count includes its share of the bonds, so a formally empty shell has one too.", "Energies are from the valence-band top, and states are counted down to −17 eV. A shell may have gaps between its marks, so its centre is a mean and needn't be a level. Weight in a distant band can pull a mark far out, and the centre too.", "The shares of the highest filled and the lowest empty state are means over any states that are degenerate with them. Those within 0.3 eV can differ, since a flatter band nearby can outweigh that state.", "The rest of the states lies in shells that aren't named, such as most elements' outer s, or in no orbital, as between the atoms. Most metals' empty p shells aren't projected on, so their neighbours' counts and shares take in part of that weight.", "These states are calculated without spin–orbit coupling, which would split Sb 5p.", "The remaining notes are on the crystal's structure and ground state.", "The gap of a halide in r²SCAN+rVV10 is typically 25 to 35% too narrow, by our tests."], "caution": "The crystal's structure or ground state is in some doubt; see the notes after the results.", "structure": {"cell": {"a": 6.276, "b": 7.389, "c": 7.44, "alpha": 65.73, "beta": 90.03, "gamma": 73.6}, "sites": [["Na", "1a", 0, 0, 0], ["Li", "2i", 0.5127, 0.5057, 0.8019], ["Sb", "1g", 0, 0.5, 0.5], ["Cl", "2i", 0.2355, 0.7238, 0.4004], ["Cl", "2i", 0.2305, 0.3047, 0.817], ["Cl", "2i", 0.2377, 0.2777, 0.3749], ["Cl", "2i", 0.3022, 0.7551, 0.8929]], "relaxed_in": "r²SCAN+rVV10", "starting_structure": "a calculated one from the Alexandria database"}, "values": {"filled_shells": {"Sb 5s": {"electrons_per_atom": 1.3, "centre_eV": -10.71, "lower_mark_eV": -16.2, "upper_mark_eV": -8.7}, "Sb 5p": {"electrons_per_atom": 2.2, "centre_eV": null, "lower_mark_eV": null, "upper_mark_eV": -4.7}, "Cl 3p": {"electrons_per_atom": 5.5, "centre_eV": -1.82, "lower_mark_eV": -4.1, "upper_mark_eV": -0.3}}, "shares_within_0.3_eV_of_the_valence_band_top_percent": {"Cl 3p": 98, "the rest": 1}, "shares_within_0.3_eV_of_the_conduction_band_bottom_percent": {"Cl 3p": 64, "Sb 5s": 33, "the rest": 4}, "shares_of_the_highest_filled_state_percent": {"Cl 3p": 99, "the rest": 1}, "shares_of_the_lowest_empty_state_percent": {"Cl 3p": 62, "Sb 5s": 31, "the rest": 7}}, "ground_state": {"method": "r²SCAN+rVV10", "program": "our DFT code", "energy_above_hull_meV_per_atom": 69, "magnetic_order": "none"}, "notes_on_the_results": {"notes": ["Part of Sb 5p lies far down, among the s bands, which pull its lower mark down to −15.0 eV, and can pull its centre too, which comes out at −7.66 eV, so neither is given as a value.", "The remaining notes are on the crystal's structure and ground state.", "The crystal's relaxation moved far from the starting structure."]}, "run_times": {"this_property": ["Our DFT code, r²SCAN+rVV10 single point with density of states (12 atoms, 80 k-points, 810-point k-mesh for the density of states): 65 s on 16 vCPUs (Intel Xeon)."]}}